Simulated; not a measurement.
{"formula": "KAmW4O12", "space_group": "P4/mmm", "property": "relaxed structure and formation energy", "method": {"name": "r²SCAN+U (U = 3 eV on W)", "program": "dft", "known_error": "On oxides and halides with a U in our tests, it missed measured formation enthalpies by 0.03 eV per atom and volumes by 1% on average."}, "notes": ["DFT took every step of the relaxation. No distortion of lower symmetry was looked for, except any that an order of spins or orbitals brings, so the crystal may be unstable against one.", "The values with spin–orbit coupling rest on a further run, with no atom moved and the spins started along c. All the others leave it out.", "The hull is built from a list of measured and predicted phases of these elements, in the same method. Most of those were relaxed by a learned potential and then loosely by DFT, which in a few left the potential's cell as it was.", "The energies of the metals with a U, and of O₂, F₂ and Cl₂, each have a shift that is fitted to measured formation enthalpies.", "The density takes Am's mass number as 243.", "The states at the Fermi level are averaged over about 0.1 eV.", "A label such as O1 counts that element's sites, in the structure's order.", "Our list of phases has no other structure of this formula, so none was compared.", "Nearly all the compounds of Am from which the hull is built are copies of like elements' compounds, so a missing competing phase is likelier than usual.", "A partly filled 5f shell has several states in r²SCAN, and a calculation can end in one that is up to 0.1 eV per atom above the lowest, with another gap and another ranking of the magnetic orders. In our tests against measurement, r²SCAN bound trivalent americium too weakly, by about 0.8 eV for each Am atom, and tetravalent by 0.4. So it can make americium divalent where it really isn't.", "The moments on americium are the spins alone, without the orbital moment. In trivalent americium, the usual kind, the orbital moment cancels the spin, so americium may really have no moment.", "Americium has no stable isotope, so this crystal is radioactive.", "r²SCAN puts the filled 5f levels of americium too high and the empty ones too low, which can close a gap.", "The formation energy isn't corrected for spin–orbit coupling.", "r²SCAN+U can choose the wrong magnetic order, or give one to a crystal that really has none."], "caution": "Some of these results are doubtful; see the notes after them.", "values": {"formation_energy_eV_per_atom": -2.324, "energy_above_hull_meV_per_atom": 60, "band_gap_eV": 0.0, "states_at_fermi_level_per_eV_per_atom": 0.18, "unenhanced_sommerfeld_coefficient_mJ_per_K2_per_mol_of_atoms": 0.43, "density_g_per_cm3": 8.6, "volume_Å3_per_atom": 12.97, "magnetic_order": "antiferromagnetic", "kind_of_order_is_decided_in_this_method": true, "net_moment_μB_per_formula_unit": 0.0, "band_gap_with_spin_orbit_eV": 0.0, "states_at_fermi_level_with_spin_orbit_per_eV_per_atom": 0.34, "dimensions_of_bonding": 3, "is_polar": false, "nearest_neighbours_Å": {"W–O": 1.92, "Am–O": 2.71, "K–O": 2.74}, "neighbours": {"K": "12 O (4 at 2.74 and 8 at 2.78 Å) [KO₁₂ cuboctahedron]", "Am": "12 O (8 at 2.71 and 4 at 2.74 Å) [AmO₁₂ cuboctahedron]", "W": "6 O (1 at 1.92, 4 at 1.94 and 1 at 1.96 Å) [WO₆ octahedron]", "O1": "2 W at 1.96 Å (180° apart) and 2 Am at 2.74 Å", "O2": "2 W at 1.92 Å (180° apart) and 2 K at 2.74 Å", "O3": "2 W at 1.94 Å (177° apart), 1 Am at 2.71 Å and 1 K at 2.78 Å"}, "shortest_distances_of_other_pairs_Å": {"K–W": 3.35, "Am–W": 3.37, "W–W": 3.84}, "lowest_mixture_of_other_formulas": [{"formula": "KAmW2O8", "space_group": "C2/m", "share_of_atoms": 0.667, "formation_energy_eV_per_atom": -2.583, "structure_is_by_analogy": true}, {"formula": "WO2", "space_group": "P4_2/mnm", "share_of_atoms": 0.333, "formation_energy_eV_per_atom": -1.988, "structure_is_from": "the Materials Project"}], "energy_above_that_mixture_meV_per_atom": 60}, "structure": {"cell": {"a": 5.486, "c": 7.758}, "sites": [["K", "1a", 0, 0, 0], ["Am", "1d", 0.5, 0.5, 0.5], ["W", "4i", 0, 0.5, 0.2477], ["O", "2e", 0, 0.5, 0.5], ["O", "2f", 0, 0.5, 0], ["O", "8r", 0.2532, 0.2532, 0.2536]], "relaxed_in": "r²SCAN+U (U = 3 eV on W)", "before_relaxation": {"source": "a guess, made by putting other elements into another crystal's structure, with its cell estimated from like compounds, by learned potentials and a fit to DFT's volumes", "space_group": "P4/mmm", "cell": {"a": 5.491, "c": 7.76}, "sites": [["K", "1a", 0, 0, 0], ["Am", "1d", 0.5, 0.5, 0.5], ["W", "4i", 0, 0.5, 0.2482], ["O", "2e", 0, 0.5, 0.5], ["O", "2f", 0, 0.5, 0], ["O", "8r", 0.2533, 0.2533, 0.2538]]}}, "notes_on_the_results": {"notes": ["Through its 12 O, Am shares faces with 8 W, and corners with 4 Am. Through its 6 O, W shares faces with 2 Am, and corners with 6 W (W–O–W 177 to 180°). That count leaves out K.", "The formation energy is relative to bcc K, distorted double hcp Am (antiferromagnetic in r²SCAN, unlike the real metal), W's fitted energy and O₂'s fitted energy.", "The relaxed crystal is itself among the listed phases, one built by analogy with a form of KEuW₄O₁₂.", "In its magnetic order, a distortion shifts atoms by up to 0.02 Å, which is averaged out in the structure that is given. Before that averaging, Am has 12 O at 2.70 to 2.76 Å.", "Occupations of the d shells' natural orbitals, out of 1 for each spin, with U = 3 eV on W: 3/4 of W, majority 0.47, 0.44, 0.43, 0.35 × 2 and minority 0.37, 0.36, 0.35 × 2, 0.34; 1/4 of W, majority 0.57, 0.52, 0.44, 0.35 × 2 and minority 0.34 × 2, 0.33, 0.31 × 2.", "The electrons with a U may settle in several states, and this is the lowest that a search found in this cell.", "The crystal comes out as a metal with its U, which suits insulators: a U favours moments, and an order of charges or orbitals that would open a gap can be missed."]}, "run_times": {"relaxation_and_ground_state": ["r²SCAN+U single point, 15 runs (18 atoms, spin-polarised): from 18 s (64 k-points, light settings) to 4.0 min (36 k-points) on 4 vCPUs, summing to 11 min.", "r²SCAN+U single point, 11 runs (spin-polarised): from 16 s (36 atoms, 50 k-points, light settings) to 7.6 min (72 atoms, 32 k-points, light settings) on 16 vCPUs, summing to 22 min.", "r²SCAN+U single point (72 atoms, 216 k-points, spin-polarised): 10 min on 32 vCPUs (AMD EPYC).", "r²SCAN+U search for the lowest filling of the orbitals (18 atoms, 18 k-points, spin-polarised, light settings): 79 s on 4 vCPUs (AMD EPYC).", "r²SCAN+U search for the lowest filling of the orbitals (72 atoms, 4 k-points, spin-polarised, light settings): 85 s on 16 vCPUs (AMD EPYC).", "r²SCAN+U relaxation, 5 runs (spin-polarised): from 56 s (18 atoms, 245 k-points, 4 steps) to 31 min (72 atoms, 40 k-points, 8 steps) on 16 vCPUs, summing to 48 min.", "r²SCAN+U relaxation (72 atoms, 216 k-points, spin-polarised, 6 steps): 28 min on 32 vCPUs (AMD EPYC).", "r²SCAN+U single point with band energies (72 atoms, 216 k-points, bands at 91 k-points, spin-polarised): 39 min on 32 vCPUs (Intel Xeon).", "r²SCAN+U single point with density of states (72 atoms, 30 k-points, 240-point k-mesh for the density of states, spin-polarised): 18 min on 16 vCPUs (Intel Xeon).", "r²SCAN+U+SOC single point with density of states (72 atoms, 30 k-points, 240-point k-mesh for the density of states): 2.0 h on 32 vCPUs (AMD EPYC).", "Together these used 130 vCPU-hours."]}}